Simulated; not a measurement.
{"material": "amorphous Si₀.₈La₀.₂O₁.₆₃N₀.₁₈ on GaN", "family": "amorphous insulators on GaN and silicon carbide", "design": {"channel": "GaN", "host": "Si", "guest": "La", "share": 0.2, "nitrogen": 0.1}, "what": "one periodic stack of amorphous Si₀.₈La₀.₂O₁.₆₃N₀.₁₈ and GaN(0001), with two interfaces", "formula": "Ga120La8H18N128O73Si32", "method": "Quenched from the melt with the learned potential PET-MAD, and partly relaxed in r²SCAN with the channel's inner planes held. The barriers use this stack's line-up, HSE06 edges for the channel, and dielectric-dependent PBE0 edges for the vibrating glass. The channel is two mirrored halves, whose backs are capped with hydrogen and face each other across a gap.", "check_against_measurements": {"summary": "Barriers for holes were compared with 18 photoemission values from three groups, mostly of simple oxides on GaN. A change of insulator within one group's values was 0.63 eV off, against 1.03 eV for predicting no change, but among the metal oxides alone it was hardly better than predicting no change. Barriers for electrons failed the same check (1.6 eV off, no better than no change), and oxynitrides, the interface's own dipole and the other properties are unchecked.", "properties": {"barrier for holes": {"bar": "missed, with an error in a change of 0.63 eV, where 0.5 was allowed and predicting no change gives 1.03", "least_change_taken_as_resolved": "0.65 eV"}}, "failed": {"barrier for electrons": "an error in a change of 1.63 eV, against a bar of 0.50 and 1.60 for predicting no change"}}, "known_limit": "Against 12 measured cases on GaN and SiC, ten of this method's conduction edges were within about 0.8 eV, as often high as low. MgO's was about 3 eV too low, and that of an oxide of Al and Ti 1.5 eV too high. So a change in the barrier for electrons between insulators was no better than predicting none.", "caveats": ["By our own rule, a cell is partly crystallised if its cations' strongest Bragg peak is over half a perfect crystal's. Glassy ones have 0.15 to 0.4 of it, and some lie between.", "The hybrid's gaps of these glasses can miss those of real films by about 2 eV either way. Silica's is 9.9 eV against a measured 8.9 (Afanas'ev and Stesmans, 2000), and MgO's barriers on GaN are 2.3 eV for holes and 0.1 for electrons, against a measured 1.2 and 2.8 (Supardan and colleagues, 2019)."], "against_photoemission": "This very pair wasn't compared. In the check's SiO₂ on GaN, the barrier for holes is within 0.1 eV of the median of 2 series of measurements (whose values span 1.2 eV). Nitrogen moves the valence edge, and this design may miss by another amount.", "quench_ps": 13.8, "partly_crystallised": false, "strongest_bragg_peak_of_the_cations": 0.173, "barriers_ev": {"electrons": 2.761, "holes": 1.564}, "r2scan_gap_at_one_k_point_ev": 1.557, "largest_force_left_ev_angstrom": 0.115, "structure_from_learned_potential": {"lattice_angstrom": [[9.567, 5.524, 0.0], [-9.567, 5.524, 0.0], [0.0, 0.0, 46.39]], "sites_fractional": [["Ga", 0.0044, 0.5035, 0.6038], ["Ga", 0.1738, 0.8394, 0.6059], ["Ga", 0.0038, 0.0008, 0.6047], ["Ga", 0.1671, 0.3336, 0.605], ["Ga", 0.334, 0.6656, 0.6053], ["Ga", 0.3384, 0.1705, 0.6042], ["Ga", 0.5053, 0.4996, 0.6034], ["Ga", 0.6701, 0.8439, 0.6057], ["Ga", 0.4995, 0.0034, 0.6028], ["Ga", 0.6717, 0.3372, 0.6012], ["Ga", 0.8468, 0.6744, 0.6056], ["Ga", 0.8331, 0.1701, 0.605], ["N", 0.1712, 0.6712, 0.5914], ["N", 0.3359, 0.0029, 0.5898], ["N", 0.1701, 0.1697, 0.5916], ["N", 0.3377, 0.5011, 0.5913], ["N", 0.4991, 0.8338, 0.5915], ["N", 0.5039, 0.3363, 0.5889], ["N", 0.6736, 0.6746, 0.5939], ["N", 0.837, 0.0048, 0.5917], ["N", 0.6668, 0.1674, 0.5898], ["N", 0.8394, 0.5052, 0.5905], ["N", 0.0081, 0.8382, 0.5896], ["N", 0.9993, 0.3335, 0.5907], ["Ga", 0.1674, 0.6681, 0.5491], ["Ga", 0.3329, 0.9999, 0.5484], ["Ga", 0.167, 0.1669, 0.5492], ["Ga", 0.3336, 0.4999, 0.549], ["Ga", 0.4995, 0.8328, 0.5489], ["Ga", 0.4998, 0.3332, 0.5477], ["Ga", 0.6684, 0.6683, 0.5497], ["Ga", 0.8342, 0.0008, 0.5492], ["Ga", 0.6668, 0.1664, 0.5481], ["Ga", 0.8349, 0.5016, 0.5485], ["Ga", 0.0015, 0.834, 0.5486], ["Ga", 0.9996, 0.333, 0.5488], ["N", 0.0, 0.5, 0.535], ["N", 0.1667, 0.8333, 0.535], ["N", 0.0, 0.0, 0.535], ["N", 0.1667, 0.3333, 0.535], ["N", 0.3333, 0.6667, 0.535], ["N", 0.3333, 0.1667, 0.535], ["N", 0.5, 0.5, 0.535], ["N", 0.6667, 0.8333, 0.535], ["N", 0.5, 0.0, 0.535], ["N", 0.6667, 0.3333, 0.535], ["N", 0.8333, 0.6667, 0.535], ["N", 0.8333, 0.1667, 0.535], ["Ga", 0.0, 0.5, 0.4928], ["Ga", 0.1667, 0.8333, 0.4928], ["Ga", 0.0, 0.0, 0.4928], ["Ga", 0.1667, 0.3333, 0.4928], ["Ga", 0.3333, 0.6667, 0.4928], ["Ga", 0.3333, 0.1667, 0.4928], ["Ga", 0.5, 0.5, 0.4928], ["Ga", 0.6667, 0.8333, 0.4928], ["Ga", 0.5, 0.0, 0.4928], ["Ga", 0.6667, 0.3333, 0.4928], ["Ga", 0.8333, 0.6667, 0.4928], ["Ga", 0.8333, 0.1667, 0.4928], ["N", 0.1667, 0.6667, 0.479], ["N", 0.3333, 1.0, 0.479], ["N", 0.1667, 0.1667, 0.479], ["N", 0.3333, 0.5, 0.479], ["N", 0.5, 0.8333, 0.479], ["N", 0.5, 0.3333, 0.479], ["N", 0.6667, 0.6667, 0.479], ["N", 0.8333, 1.0, 0.479], ["N", 0.6667, 0.1667, 0.479], ["N", 0.8333, 0.5, 0.479], ["N", 0.0, 0.8333, 0.479], ["N", 1.0, 0.3333, 0.479], ["Ga", 0.1667, 0.6667, 0.4369], ["Ga", 0.3333, 1.0, 0.4369], ["Ga", 0.1667, 0.1667, 0.4369], ["Ga", 0.3333, 0.5, 0.4369], ["Ga", 0.5, 0.8333, 0.4369], ["Ga", 0.5, 0.3333, 0.4369], ["Ga", 0.6667, 0.6667, 0.4369], ["Ga", 0.8333, 1.0, 0.4369], ["Ga", 0.6667, 0.1667, 0.4369], ["Ga", 0.8333, 0.5, 0.4369], ["Ga", 0.0, 0.8333, 0.4369], ["Ga", 1.0, 0.3333, 0.4369], ["N", 0.0, 0.5, 0.4231], ["N", 0.1667, 0.8333, 0.4231], ["N", 0.0, 0.0, 0.4231], ["N", 0.1667, 0.3333, 0.4231], ["N", 0.3333, 0.6667, 0.4231], ["N", 0.3333, 0.1667, 0.4231], ["N", 0.5, 0.5, 0.4231], ["N", 0.6667, 0.8333, 0.4231], ["N", 0.5, 0.0, 0.4231], ["N", 0.6667, 0.3333, 0.4231], ["N", 0.8333, 0.6667, 0.4231], ["N", 0.8333, 0.1667, 0.4231], ["Ga", 0.0, 0.5, 0.3809], ["Ga", 0.1667, 0.8333, 0.3809], ["Ga", 0.0, 0.0, 0.3809], ["Ga", 0.1667, 0.3333, 0.3809], ["Ga", 0.3333, 0.6667, 0.3809], ["Ga", 0.3333, 0.1667, 0.3809], ["Ga", 0.5, 0.5, 0.3809], ["Ga", 0.6667, 0.8333, 0.3809], ["Ga", 0.5, 0.0, 0.3809], ["Ga", 0.6667, 0.3333, 0.3809], ["Ga", 0.8333, 0.6667, 0.3809], ["Ga", 0.8333, 0.1667, 0.3809], ["N", 0.1667, 0.6667, 0.3671], ["N", 0.3333, 1.0, 0.3671], ["N", 0.1667, 0.1667, 0.3671], ["N", 0.3333, 0.5, 0.3671], ["N", 0.5, 0.8333, 0.3671], ["N", 0.5, 0.3333, 0.3671], ["N", 0.6667, 0.6667, 0.3671], ["N", 0.8333, 1.0, 0.3671], ["N", 0.6667, 0.1667, 0.3671], ["N", 0.8333, 0.5, 0.3671], ["N", 0.0, 0.8333, 0.3671], ["N", 1.0, 0.3333, 0.3671], ["H", 0.3333, 1.0, 0.3451], ["H", 0.1667, 0.1667, 0.3451], ["H", 0.3333, 0.5, 0.3451], ["H", 0.5, 0.8333, 0.3451], ["H", 0.6667, 0.6667, 0.3451], ["H", 0.6667, 0.1667, 0.3451], ["H", 0.8333, 0.5, 0.3451], ["H", 0.0, 0.8333, 0.3451], ["H", 1.0, 0.3333, 0.3451], ["Ga", 0.9938, 0.4959, 0.0008], ["Ga", 0.1568, 0.8285, 0.9974], ["Ga", 0.998, 0.9961, 0.0003], ["Ga", 0.1613, 0.334, 0.0026], ["Ga", 0.3282, 0.6639, 0.9997], ["Ga", 0.3286, 0.1628, 0.0063], ["Ga", 0.4952, 0.4955, 0.0023], ["Ga", 0.6648, 0.8356, 0.9981], ["Ga", 0.4905, 0.9959, 0.9996], ["Ga", 0.6608, 0.3296, 0.9961], ["Ga", 0.8287, 0.6606, 0.9998], ["Ga", 0.8368, 0.1619, 0.0002], ["N", 0.1638, 0.6647, 0.0136], ["N", 0.3222, 0.9929, 0.0144], ["N", 0.1637, 0.1685, 0.0145], ["N", 0.3294, 0.499, 0.0149], ["N", 0.4954, 0.8313, 0.0127], ["N", 0.4966, 0.3297, 0.0149], ["N", 0.6627, 0.6659, 0.0123], ["N", 0.8317, 0.9938, 0.0146], ["N", 0.6659, 0.1622, 0.0118], ["N", 0.8233, 0.4912, 0.0139], ["N", 0.9933, 0.8261, 0.0145], ["N", 0.9964, 0.3333, 0.015], ["Ga", 0.1665, 0.6667, 0.0555], ["Ga", 0.3314, 0.997, 0.0566], ["Ga", 0.1651, 0.1667, 0.057], ["Ga", 0.3329, 0.5006, 0.0565], ["Ga", 0.4998, 0.833, 0.0553], ["Ga", 0.5017, 0.3339, 0.0568], ["Ga", 0.6676, 0.668, 0.0553], ["Ga", 0.8331, 0.9989, 0.056], ["Ga", 0.6671, 0.1669, 0.0547], ["Ga", 0.8316, 0.4986, 0.0556], ["Ga", 0.9996, 0.8319, 0.0558], ["Ga", 0.999, 0.3338, 0.0566], ["N", 0.0, 0.5, 0.0698], ["N", 0.1667, 0.8333, 0.0698], ["N", 0.0, 0.0, 0.0698], ["N", 0.1667, 0.3333, 0.0698], ["N", 0.3333, 0.6667, 0.0698], ["N", 0.3333, 0.1667, 0.0698], ["N", 0.5, 0.5, 0.0698], ["N", 0.6667, 0.8333, 0.0698], ["N", 0.5, 0.0, 0.0698], ["N", 0.6667, 0.3333, 0.0698], ["N", 0.8333, 0.6667, 0.0698], ["N", 0.8333, 0.1667, 0.0698], ["Ga", 0.0, 0.5, 0.112], ["Ga", 0.1667, 0.8333, 0.112], ["Ga", 0.0, 0.0, 0.112], ["Ga", 0.1667, 0.3333, 0.112], ["Ga", 0.3333, 0.6667, 0.112], ["Ga", 0.3333, 0.1667, 0.112], ["Ga", 0.5, 0.5, 0.112], ["Ga", 0.6667, 0.8333, 0.112], ["Ga", 0.5, 0.0, 0.112], ["Ga", 0.6667, 0.3333, 0.112], ["Ga", 0.8333, 0.6667, 0.112], ["Ga", 0.8333, 0.1667, 0.112], ["N", 0.1667, 0.6667, 0.1258], ["N", 0.3333, 1.0, 0.1258], ["N", 0.1667, 0.1667, 0.1258], ["N", 0.3333, 0.5, 0.1258], ["N", 0.5, 0.8333, 0.1258], ["N", 0.5, 0.3333, 0.1258], ["N", 0.6667, 0.6667, 0.1258], ["N", 0.8333, 1.0, 0.1258], ["N", 0.6667, 0.1667, 0.1258], ["N", 0.8333, 0.5, 0.1258], ["N", 0.0, 0.8333, 0.1258], ["N", 1.0, 0.3333, 0.1258], ["Ga", 0.1667, 0.6667, 0.168], ["Ga", 0.3333, 1.0, 0.168], ["Ga", 0.1667, 0.1667, 0.168], ["Ga", 0.3333, 0.5, 0.168], ["Ga", 0.5, 0.8333, 0.168], ["Ga", 0.5, 0.3333, 0.168], ["Ga", 0.6667, 0.6667, 0.168], ["Ga", 0.8333, 1.0, 0.168], ["Ga", 0.6667, 0.1667, 0.168], ["Ga", 0.8333, 0.5, 0.168], ["Ga", 0.0, 0.8333, 0.168], ["Ga", 1.0, 0.3333, 0.168], ["N", 0.0, 0.5, 0.1818], ["N", 0.1667, 0.8333, 0.1818], ["N", 0.0, 0.0, 0.1818], ["N", 0.1667, 0.3333, 0.1818], ["N", 0.3333, 0.6667, 0.1818], ["N", 0.3333, 0.1667, 0.1818], ["N", 0.5, 0.5, 0.1818], ["N", 0.6667, 0.8333, 0.1818], ["N", 0.5, 0.0, 0.1818], ["N", 0.6667, 0.3333, 0.1818], ["N", 0.8333, 0.6667, 0.1818], ["N", 0.8333, 0.1667, 0.1818], ["Ga", 0.0, 0.5, 0.2239], ["Ga", 0.1667, 0.8333, 0.2239], ["Ga", 0.0, 0.0, 0.2239], ["Ga", 0.1667, 0.3333, 0.2239], ["Ga", 0.3333, 0.6667, 0.2239], ["Ga", 0.3333, 0.1667, 0.2239], ["Ga", 0.5, 0.5, 0.2239], ["Ga", 0.6667, 0.8333, 0.2239], ["Ga", 0.5, 0.0, 0.2239], ["Ga", 0.6667, 0.3333, 0.2239], ["Ga", 0.8333, 0.6667, 0.2239], ["Ga", 0.8333, 0.1667, 0.2239], ["N", 0.1667, 0.6667, 0.2377], ["N", 0.3333, 1.0, 0.2377], ["N", 0.1667, 0.1667, 0.2377], ["N", 0.3333, 0.5, 0.2377], ["N", 0.5, 0.8333, 0.2377], ["N", 0.5, 0.3333, 0.2377], ["N", 0.6667, 0.6667, 0.2377], ["N", 0.8333, 1.0, 0.2377], ["N", 0.6667, 0.1667, 0.2377], ["N", 0.8333, 0.5, 0.2377], ["N", 0.0, 0.8333, 0.2377], ["N", 1.0, 0.3333, 0.2377], ["H", 0.3333, 1.0, 0.2597], ["H", 0.1667, 0.1667, 0.2597], ["H", 0.3333, 0.5, 0.2597], ["H", 0.5, 0.8333, 0.2597], ["H", 0.6667, 0.6667, 0.2597], ["H", 0.6667, 0.1667, 0.2597], ["H", 0.8333, 0.5, 0.2597], ["H", 0.0, 0.8333, 0.2597], ["H", 1.0, 0.3333, 0.2597], ["O", 0.4579, 0.4716, 0.9631], ["Si", 0.667, 0.9539, 0.9325], ["O", 0.9172, 0.5208, 0.7824], ["O", 0.923, 0.6037, 0.7072], ["N", 0.387, 0.1798, 0.6435], ["O", 0.0649, 0.8387, 0.815], ["O", 0.7342, 0.6716, 0.6882], ["O", 0.0891, 0.1442, 0.9257], ["O", 0.2192, 0.0094, 0.9189], ["O", 0.5431, 0.4956, 0.8497], ["O", 0.3755, 0.1685, 0.7855], ["N", 0.601, 0.3004, 0.9576], ["Si", 0.7115, 0.2581, 0.8519], ["Si", 0.0385, 0.2401, 0.942], ["Si", 0.9819, 0.6325, 0.9499], ["N", 0.1423, 0.6378, 0.8172], ["O", 0.7483, 0.6145, 0.8904], ["O", 0.9735, 0.2891, 0.9163], ["La", 0.7389, 0.0906, 0.74], ["Si", 0.5192, 0.1914, 0.7736], ["O", 0.6769, 0.6965, 0.7881], ["Si", 0.0895, 0.4258, 0.7231], ["O", 0.6444, 0.3376, 0.7869], ["Si", 0.7642, 0.8018, 0.7625], ["O", 0.6808, 0.106, 0.9413], ["O", 0.5254, 0.8559, 0.9154], ["Si", 0.4706, 0.6972, 0.7414], ["Si", 0.1872, 0.8024, 0.8075], ["La", 0.1905, 0.7776, 0.7156], ["N", 0.2138, 0.3931, 0.7388], ["Si", 0.6505, 0.0203, 0.6584], ["O", 0.3338, 0.9305, 0.8177], ["Si", 0.0833, 0.5768, 0.7791], ["O", 0.813, 0.6184, 0.835], ["O", 0.1803, 0.3647, 0.9595], ["O", 0.8202, 0.2553, 0.7719], ["O", 0.3978, 0.7452, 0.7177], ["O", 0.9806, 0.4931, 0.961], ["O", 0.5433, 0.189, 0.7383], ["Si", 0.2612, 0.4613, 0.7734], ["O", 0.7788, 0.2074, 0.8762], ["N", 0.1978, 0.8831, 0.6471], ["O", 0.5598, 0.3176, 0.6885], ["O", 0.9425, 0.8616, 0.9197], ["La", 0.5344, 0.6571, 0.6761], ["O", 0.8619, 0.1245, 0.8218], ["O", 0.0755, 0.1286, 0.8188], ["O", 0.3126, 0.6293, 0.6456], ["O", 0.7807, 0.1572, 0.6436], ["O", 0.0288, 0.4993, 0.6438], ["Si", 0.5034, 0.9941, 0.8164], ["La", 0.5167, 0.6626, 0.82], ["O", 0.7958, 0.0125, 0.9091], ["Si", 0.3391, 0.4989, 0.9481], ["O", 0.4376, 0.0023, 0.9621], ["O", 0.5211, 0.4718, 0.6432], ["Si", 0.3398, 0.0598, 0.8942], ["Si", 0.8697, 0.7213, 0.7085], ["O", 0.8458, 0.6404, 0.9607], ["O", 0.0971, 0.557, 0.7417], ["O", 0.1497, 0.3485, 0.6438], ["Si", 0.1672, 0.4912, 0.6564], ["Si", 0.3509, 0.0253, 0.6597], ["O", 0.8596, 0.8753, 0.8295], ["Si", 0.5259, 0.3328, 0.6542], ["O", 0.6422, 0.8768, 0.6452], ["Si", 0.9337, 0.7828, 0.8366], ["N", 0.8657, 0.7807, 0.7406], ["Si", 0.0146, 0.2194, 0.8392], ["La", 0.8461, 0.4131, 0.6796], ["O", 0.6756, 0.3569, 0.6411], ["Si", 0.0815, 0.9974, 0.9331], ["Si", 0.5539, 0.1399, 0.9447], ["O", 0.9816, 0.6437, 0.9139], ["O", 0.3068, 0.6462, 0.862], ["Si", 0.3507, 0.407, 0.7186], ["O", 0.8542, 0.9684, 0.7769], ["O", 0.0173, 0.8458, 0.6912], ["O", 0.3361, 0.6357, 0.9596], ["O", 0.9338, 0.301, 0.7159], ["O", 0.4932, 0.0041, 0.6458], ["O", 0.3629, 0.4844, 0.915], ["O", 0.1705, 0.7582, 0.7724], ["Si", 0.6953, 0.5257, 0.8589], ["O", 0.3692, 0.2732, 0.7253], ["O", 0.9185, 0.6959, 0.6425], ["Si", 0.4468, 0.1939, 0.7113], ["O", 0.9354, 0.1593, 0.9679], ["O", 0.1316, 0.7668, 0.9593], ["O", 0.6326, 0.8237, 0.7465], ["O", 0.1389, 0.5076, 0.691], ["O", 0.486, 0.5629, 0.7298], ["O", 0.551, 0.8825, 0.8205], ["Si", 0.8784, 0.1624, 0.8936], ["Si", 0.9145, 0.732, 0.8995], ["N", 0.1218, 0.3853, 0.8415], ["O", 0.5443, 0.0604, 0.7832], ["O", 0.3458, 0.4374, 0.6856], ["O", 0.8181, 0.3449, 0.8262], ["O", 0.3265, 0.9212, 0.8812], ["O", 0.3423, 0.4209, 0.7965], ["O", 0.9914, 0.8015, 0.8692], ["O", 0.489, 0.1495, 0.9129], ["O", 0.6594, 0.0357, 0.6925], ["O", 0.9798, 0.1464, 0.8706], ["La", 0.5272, 0.394, 0.9194], ["O", 0.347, 0.1842, 0.8746], ["Si", 0.1807, 0.5508, 0.8415], ["Si", 0.907, 0.014, 0.8098], ["Si", 0.0292, 0.8511, 0.6559], ["O", 0.6861, 0.8745, 0.9597], ["O", 0.1177, 0.4476, 0.7847], ["O", 0.998, 0.9692, 0.6433], ["Si", 0.8031, 0.3638, 0.7916], ["La", 0.3045, 0.7434, 0.9091], ["O", 0.5681, 0.1298, 0.8384], ["La", 0.3365, 0.2468, 0.8274], ["N", 0.3558, 0.035, 0.6961], ["O", 0.0878, 0.9904, 0.9675], ["O", 0.6782, 0.3737, 0.8671], ["O", 0.3779, 0.6368, 0.7711]]}, "structure_after_r2scan": {"lattice_angstrom": [[9.567, 5.524, 0.0], [-9.567, 5.524, 0.0], [0.0, 0.0, 46.39]], "sites_fractional": [["Ga", 0.0046, 0.5036, 0.6044], ["Ga", 0.1747, 0.8397, 0.6059], ["Ga", 0.0042, 0.0001, 0.6053], ["Ga", 0.1677, 0.3336, 0.6052], ["Ga", 0.3342, 0.6652, 0.6053], ["Ga", 0.339, 0.1704, 0.6046], ["Ga", 0.5059, 0.4994, 0.6039], ["Ga", 0.6705, 0.8443, 0.6062], ["Ga", 0.5001, 0.0035, 0.6031], ["Ga", 0.6722, 0.3369, 0.6015], ["Ga", 0.8475, 0.6742, 0.6056], ["Ga", 0.8342, 0.1706, 0.6048], ["N", 0.1714, 0.6709, 0.5915], ["N", 0.3371, 0.0035, 0.5899], ["N", 0.1703, 0.1692, 0.5919], ["N", 0.3385, 0.501, 0.5913], ["N", 0.4997, 0.834, 0.5917], ["N", 0.5046, 0.3363, 0.589], ["N", 0.6742, 0.6751, 0.5939], ["N", 0.8378, 0.0047, 0.5918], ["N", 0.6672, 0.1673, 0.5898], ["N", 0.8398, 0.5048, 0.5905], ["N", 0.009, 0.8386, 0.5896], ["N", 0.0005, 0.3343, 0.5907], ["Ga", 0.1673, 0.668, 0.5493], ["Ga", 0.3332, 0.0001, 0.5485], ["Ga", 0.167, 0.1668, 0.5494], ["Ga", 0.3337, 0.4999, 0.5491], ["Ga", 0.4995, 0.8329, 0.5491], ["Ga", 0.4998, 0.3332, 0.5479], ["Ga", 0.6684, 0.6684, 0.5499], ["Ga", 0.8343, 0.0007, 0.5494], ["Ga", 0.6666, 0.1664, 0.5482], ["Ga", 0.835, 0.5015, 0.5486], ["Ga", 0.0017, 0.8342, 0.5487], ["Ga", 0.9998, 0.3332, 0.5489], ["N", 0.0, 0.5, 0.535], ["N", 0.1667, 0.8333, 0.535], ["N", 0.0, 0.0, 0.535], ["N", 0.1667, 0.3333, 0.535], ["N", 0.3333, 0.6667, 0.535], ["N", 0.3333, 0.1667, 0.535], ["N", 0.5, 0.5, 0.535], ["N", 0.6667, 0.8333, 0.535], ["N", 0.5, 0.0, 0.535], ["N", 0.6667, 0.3333, 0.535], ["N", 0.8333, 0.6667, 0.535], ["N", 0.8333, 0.1667, 0.535], ["Ga", 0.0, 0.5, 0.4928], ["Ga", 0.1667, 0.8333, 0.4928], ["Ga", 0.0, 0.0, 0.4928], ["Ga", 0.1667, 0.3333, 0.4928], ["Ga", 0.3333, 0.6667, 0.4928], ["Ga", 0.3333, 0.1667, 0.4928], ["Ga", 0.5, 0.5, 0.4928], ["Ga", 0.6667, 0.8333, 0.4928], ["Ga", 0.5, 0.0, 0.4928], ["Ga", 0.6667, 0.3333, 0.4928], ["Ga", 0.8333, 0.6667, 0.4928], ["Ga", 0.8333, 0.1667, 0.4928], ["N", 0.1667, 0.6667, 0.479], ["N", 0.3333, 1.0, 0.479], ["N", 0.1667, 0.1667, 0.479], ["N", 0.3333, 0.5, 0.479], ["N", 0.5, 0.8333, 0.479], ["N", 0.5, 0.3333, 0.479], ["N", 0.6667, 0.6667, 0.479], ["N", 0.8333, 1.0, 0.479], ["N", 0.6667, 0.1667, 0.479], ["N", 0.8333, 0.5, 0.479], ["N", 0.0, 0.8333, 0.479], ["N", 1.0, 0.3333, 0.479], ["Ga", 0.1667, 0.6667, 0.4369], ["Ga", 0.3333, 1.0, 0.4369], ["Ga", 0.1667, 0.1667, 0.4369], ["Ga", 0.3333, 0.5, 0.4369], ["Ga", 0.5, 0.8333, 0.4369], ["Ga", 0.5, 0.3333, 0.4369], ["Ga", 0.6667, 0.6667, 0.4369], ["Ga", 0.8333, 1.0, 0.4369], ["Ga", 0.6667, 0.1667, 0.4369], ["Ga", 0.8333, 0.5, 0.4369], ["Ga", 0.0, 0.8333, 0.4369], ["Ga", 1.0, 0.3333, 0.4369], ["N", 0.0, 0.5, 0.4231], ["N", 0.1667, 0.8333, 0.4231], ["N", 0.0, 0.0, 0.4231], ["N", 0.1667, 0.3333, 0.4231], ["N", 0.3333, 0.6667, 0.4231], ["N", 0.3333, 0.1667, 0.4231], ["N", 0.5, 0.5, 0.4231], ["N", 0.6667, 0.8333, 0.4231], ["N", 0.5, 0.0, 0.4231], ["N", 0.6667, 0.3333, 0.4231], ["N", 0.8333, 0.6667, 0.4231], ["N", 0.8333, 0.1667, 0.4231], ["Ga", 0.0, 0.5, 0.3809], ["Ga", 0.1667, 0.8333, 0.3809], ["Ga", 0.0, 0.0, 0.3809], ["Ga", 0.1667, 0.3333, 0.3809], ["Ga", 0.3333, 0.6667, 0.3809], ["Ga", 0.3333, 0.1667, 0.3809], ["Ga", 0.5, 0.5, 0.3809], ["Ga", 0.6667, 0.8333, 0.3809], ["Ga", 0.5, 0.0, 0.3809], ["Ga", 0.6667, 0.3333, 0.3809], ["Ga", 0.8333, 0.6667, 0.3809], ["Ga", 0.8333, 0.1667, 0.3809], ["N", 0.1667, 0.6667, 0.3671], ["N", 0.3333, 1.0, 0.3671], ["N", 0.1667, 0.1667, 0.3671], ["N", 0.3333, 0.5, 0.3671], ["N", 0.5, 0.8333, 0.3671], ["N", 0.5, 0.3333, 0.3671], ["N", 0.6667, 0.6667, 0.3671], ["N", 0.8333, 1.0, 0.3671], ["N", 0.6667, 0.1667, 0.3671], ["N", 0.8333, 0.5, 0.3671], ["N", 0.0, 0.8333, 0.3671], ["N", 1.0, 0.3333, 0.3671], ["H", 0.3333, 1.0, 0.3451], ["H", 0.1667, 0.1667, 0.3451], ["H", 0.3333, 0.5, 0.3451], ["H", 0.5, 0.8333, 0.3451], ["H", 0.6667, 0.6667, 0.3451], ["H", 0.6667, 0.1667, 0.3451], ["H", 0.8333, 0.5, 0.3451], ["H", 0.0, 0.8333, 0.3451], ["H", 1.0, 0.3333, 0.3451], ["Ga", 0.9959, 0.4973, 0.0007], ["Ga", 0.1591, 0.8302, 0.9977], ["Ga", 0.0012, 0.9983, 0.0001], ["Ga", 0.1628, 0.3349, 0.0025], ["Ga", 0.3299, 0.6657, 0.9995], ["Ga", 0.3288, 0.1624, 0.0053], ["Ga", 0.4964, 0.4953, 0.0019], ["Ga", 0.6671, 0.836, 0.9983], ["Ga", 0.4929, 0.9973, 0.9999], ["Ga", 0.6619, 0.3301, 0.996], ["Ga", 0.8314, 0.6618, 0.9995], ["Ga", 0.8396, 0.1626, 0.9999], ["N", 0.1657, 0.6655, 0.0138], ["N", 0.3244, 0.9942, 0.0145], ["N", 0.1654, 0.1702, 0.0146], ["N", 0.3313, 0.5001, 0.0146], ["N", 0.4977, 0.8322, 0.0127], ["N", 0.4974, 0.3296, 0.0145], ["N", 0.6644, 0.6657, 0.0121], ["N", 0.8338, 0.9948, 0.0145], ["N", 0.6686, 0.1636, 0.0117], ["N", 0.8253, 0.4923, 0.0138], ["N", 0.995, 0.8278, 0.0144], ["N", 0.9982, 0.3344, 0.0149], ["Ga", 0.1667, 0.6667, 0.0555], ["Ga", 0.3315, 0.9973, 0.0565], ["Ga", 0.1655, 0.1669, 0.0569], ["Ga", 0.3331, 0.5007, 0.0563], ["Ga", 0.4999, 0.8331, 0.0552], ["Ga", 0.5014, 0.3337, 0.0565], ["Ga", 0.6678, 0.6679, 0.0551], ["Ga", 0.8334, 0.9991, 0.056], ["Ga", 0.6676, 0.1673, 0.0546], ["Ga", 0.8318, 0.4987, 0.0554], ["Ga", 0.9996, 0.832, 0.0557], ["Ga", 0.9992, 0.3339, 0.0565], ["N", 0.0, 0.5, 0.0698], ["N", 0.1667, 0.8333, 0.0698], ["N", 0.0, 0.0, 0.0698], ["N", 0.1667, 0.3333, 0.0698], ["N", 0.3333, 0.6667, 0.0698], ["N", 0.3333, 0.1667, 0.0698], ["N", 0.5, 0.5, 0.0698], ["N", 0.6667, 0.8333, 0.0698], ["N", 0.5, 0.0, 0.0698], ["N", 0.6667, 0.3333, 0.0698], ["N", 0.8333, 0.6667, 0.0698], ["N", 0.8333, 0.1667, 0.0698], ["Ga", 0.0, 0.5, 0.112], ["Ga", 0.1667, 0.8333, 0.112], ["Ga", 0.0, 0.0, 0.112], ["Ga", 0.1667, 0.3333, 0.112], ["Ga", 0.3333, 0.6667, 0.112], ["Ga", 0.3333, 0.1667, 0.112], ["Ga", 0.5, 0.5, 0.112], ["Ga", 0.6667, 0.8333, 0.112], ["Ga", 0.5, 0.0, 0.112], ["Ga", 0.6667, 0.3333, 0.112], ["Ga", 0.8333, 0.6667, 0.112], ["Ga", 0.8333, 0.1667, 0.112], ["N", 0.1667, 0.6667, 0.1258], ["N", 0.3333, 1.0, 0.1258], ["N", 0.1667, 0.1667, 0.1258], ["N", 0.3333, 0.5, 0.1258], ["N", 0.5, 0.8333, 0.1258], ["N", 0.5, 0.3333, 0.1258], ["N", 0.6667, 0.6667, 0.1258], ["N", 0.8333, 1.0, 0.1258], ["N", 0.6667, 0.1667, 0.1258], ["N", 0.8333, 0.5, 0.1258], ["N", 0.0, 0.8333, 0.1258], ["N", 1.0, 0.3333, 0.1258], ["Ga", 0.1667, 0.6667, 0.168], ["Ga", 0.3333, 1.0, 0.168], ["Ga", 0.1667, 0.1667, 0.168], ["Ga", 0.3333, 0.5, 0.168], ["Ga", 0.5, 0.8333, 0.168], ["Ga", 0.5, 0.3333, 0.168], ["Ga", 0.6667, 0.6667, 0.168], ["Ga", 0.8333, 1.0, 0.168], ["Ga", 0.6667, 0.1667, 0.168], ["Ga", 0.8333, 0.5, 0.168], ["Ga", 0.0, 0.8333, 0.168], ["Ga", 1.0, 0.3333, 0.168], ["N", 0.0, 0.5, 0.1818], ["N", 0.1667, 0.8333, 0.1818], ["N", 0.0, 0.0, 0.1818], ["N", 0.1667, 0.3333, 0.1818], ["N", 0.3333, 0.6667, 0.1818], ["N", 0.3333, 0.1667, 0.1818], ["N", 0.5, 0.5, 0.1818], ["N", 0.6667, 0.8333, 0.1818], ["N", 0.5, 0.0, 0.1818], ["N", 0.6667, 0.3333, 0.1818], ["N", 0.8333, 0.6667, 0.1818], ["N", 0.8333, 0.1667, 0.1818], ["Ga", 0.0, 0.5, 0.2239], ["Ga", 0.1667, 0.8333, 0.2239], ["Ga", 0.0, 0.0, 0.2239], ["Ga", 0.1667, 0.3333, 0.2239], ["Ga", 0.3333, 0.6667, 0.2239], ["Ga", 0.3333, 0.1667, 0.2239], ["Ga", 0.5, 0.5, 0.2239], ["Ga", 0.6667, 0.8333, 0.2239], ["Ga", 0.5, 0.0, 0.2239], ["Ga", 0.6667, 0.3333, 0.2239], ["Ga", 0.8333, 0.6667, 0.2239], ["Ga", 0.8333, 0.1667, 0.2239], ["N", 0.1667, 0.6667, 0.2377], ["N", 0.3333, 1.0, 0.2377], ["N", 0.1667, 0.1667, 0.2377], ["N", 0.3333, 0.5, 0.2377], ["N", 0.5, 0.8333, 0.2377], ["N", 0.5, 0.3333, 0.2377], ["N", 0.6667, 0.6667, 0.2377], ["N", 0.8333, 1.0, 0.2377], ["N", 0.6667, 0.1667, 0.2377], ["N", 0.8333, 0.5, 0.2377], ["N", 0.0, 0.8333, 0.2377], ["N", 1.0, 0.3333, 0.2377], ["H", 0.3333, 1.0, 0.2597], ["H", 0.1667, 0.1667, 0.2597], ["H", 0.3333, 0.5, 0.2597], ["H", 0.5, 0.8333, 0.2597], ["H", 0.6667, 0.6667, 0.2597], ["H", 0.6667, 0.1667, 0.2597], ["H", 0.8333, 0.5, 0.2597], ["H", 0.0, 0.8333, 0.2597], ["H", 1.0, 0.3333, 0.2597], ["O", 0.4592, 0.4697, 0.9624], ["Si", 0.676, 0.9546, 0.9329], ["O", 0.9208, 0.5226, 0.7819], ["O", 0.9131, 0.5898, 0.7057], ["N", 0.3878, 0.1803, 0.6439], ["O", 0.0745, 0.8444, 0.8148], ["O", 0.7371, 0.6802, 0.6882], ["O", 0.0994, 0.1474, 0.9259], ["O", 0.2324, 0.0158, 0.9196], ["O", 0.5547, 0.4977, 0.8513], ["O", 0.3803, 0.1647, 0.7858], ["N", 0.6032, 0.3001, 0.9572], ["Si", 0.7197, 0.2597, 0.8518], ["Si", 0.0444, 0.2402, 0.9419], ["Si", 0.9898, 0.6361, 0.9499], ["N", 0.14, 0.6383, 0.8176], ["O", 0.7615, 0.6192, 0.8907], ["O", 0.9793, 0.2887, 0.9162], ["La", 0.7499, 0.0893, 0.7406], ["Si", 0.5247, 0.19, 0.7737], ["O", 0.6853, 0.6955, 0.788], ["Si", 0.097, 0.4269, 0.7234], ["O", 0.6483, 0.3372, 0.7868], ["Si", 0.7738, 0.7981, 0.7624], ["O", 0.6871, 0.1045, 0.9425], ["O", 0.5376, 0.8563, 0.9149], ["Si", 0.4809, 0.6975, 0.7418], ["Si", 0.1945, 0.8041, 0.8076], ["La", 0.1948, 0.778, 0.7162], ["N", 0.222, 0.3975, 0.7396], ["Si", 0.6532, 0.0239, 0.6586], ["O", 0.3429, 0.9279, 0.818], ["Si", 0.0871, 0.5793, 0.7791], ["O", 0.8249, 0.6203, 0.8355], ["O", 0.1849, 0.3672, 0.9593], ["O", 0.8265, 0.2575, 0.7716], ["O", 0.4072, 0.7445, 0.718], ["O", 0.9871, 0.4958, 0.961], ["O", 0.5467, 0.1869, 0.7384], ["Si", 0.2719, 0.4681, 0.774], ["O", 0.7852, 0.2052, 0.8758], ["N", 0.2001, 0.8835, 0.6469], ["O", 0.5613, 0.3153, 0.6888], ["O", 0.9549, 0.8651, 0.9201], ["La", 0.5345, 0.6572, 0.6769], ["O", 0.8676, 0.1218, 0.8215], ["O", 0.0833, 0.1292, 0.8189], ["O", 0.313, 0.6292, 0.6455], ["O", 0.7837, 0.1591, 0.6433], ["O", 0.0285, 0.4957, 0.6442], ["Si", 0.513, 0.9964, 0.8167], ["La", 0.5326, 0.6703, 0.8215], ["O", 0.8057, 0.0144, 0.9099], ["Si", 0.3426, 0.5014, 0.9479], ["O", 0.443, 0.0047, 0.9624], ["O", 0.5236, 0.4723, 0.6434], ["Si", 0.3494, 0.0574, 0.8944], ["Si", 0.8701, 0.7145, 0.7082], ["O", 0.8524, 0.6425, 0.9605], ["O", 0.099, 0.5565, 0.7416], ["O", 0.1531, 0.3486, 0.644], ["Si", 0.1684, 0.4907, 0.6566], ["Si", 0.3516, 0.0253, 0.66], ["O", 0.8672, 0.876, 0.8299], ["Si", 0.5275, 0.3329, 0.6545], ["O", 0.6443, 0.8793, 0.6459], ["Si", 0.9441, 0.7857, 0.8366], ["N", 0.8752, 0.7755, 0.7406], ["Si", 0.0188, 0.2168, 0.8392], ["La", 0.8425, 0.396, 0.6804], ["O", 0.6763, 0.3553, 0.6413], ["Si", 0.0937, 0.0013, 0.9335], ["Si", 0.5601, 0.1394, 0.9447], ["O", 0.9927, 0.6469, 0.9139], ["O", 0.3265, 0.6438, 0.8567], ["Si", 0.3565, 0.4059, 0.7193], ["O", 0.8643, 0.9659, 0.7767], ["O", 0.0207, 0.8379, 0.6912], ["O", 0.3411, 0.6384, 0.9596], ["O", 0.943, 0.2986, 0.7162], ["O", 0.4958, 0.0059, 0.6459], ["O", 0.3662, 0.496, 0.9144], ["O", 0.1788, 0.7595, 0.7725], ["Si", 0.7083, 0.5289, 0.8595], ["O", 0.3715, 0.2699, 0.7261], ["O", 0.9212, 0.6952, 0.642], ["Si", 0.4494, 0.1918, 0.7118], ["O", 0.9428, 0.1599, 0.9681], ["O", 0.1359, 0.7707, 0.9599], ["O", 0.6441, 0.8229, 0.746], ["O", 0.1454, 0.508, 0.6913], ["O", 0.4927, 0.5607, 0.7305], ["O", 0.5667, 0.8901, 0.8215], ["Si", 0.8854, 0.1618, 0.8933], ["Si", 0.9277, 0.737, 0.8995], ["N", 0.1202, 0.383, 0.8423], ["O", 0.5521, 0.0607, 0.7834], ["O", 0.3509, 0.4344, 0.6862], ["O", 0.8241, 0.3458, 0.8258], ["O", 0.3308, 0.9156, 0.8818], ["O", 0.3496, 0.4259, 0.7976], ["O", 0.0038, 0.8069, 0.8692], ["O", 0.5004, 0.147, 0.9124], ["O", 0.6659, 0.0498, 0.6924], ["O", 0.9855, 0.143, 0.8707], ["La", 0.5286, 0.3892, 0.9183], ["O", 0.3579, 0.1832, 0.8748], ["Si", 0.187, 0.5481, 0.8391], ["Si", 0.9152, 0.0133, 0.8095], ["Si", 0.0313, 0.8483, 0.656], ["O", 0.6924, 0.8724, 0.9599], ["O", 0.1295, 0.4565, 0.7855], ["O", 0.9989, 0.9668, 0.6439], ["Si", 0.808, 0.3655, 0.7913], ["La", 0.3222, 0.7313, 0.9051], ["O", 0.5741, 0.1332, 0.8385], ["La", 0.3465, 0.2498, 0.8275], ["N", 0.357, 0.033, 0.6963], ["O", 0.1004, 0.9983, 0.968], ["O", 0.691, 0.3769, 0.8679], ["O", 0.3897, 0.6428, 0.7717]]}, "definitions": "The barrier for holes is the channel's valence edge less the insulator's, and that for electrons is the insulator's conduction edge less the channel's. By our own rule, the glass's valence edge passes over one filled level for every 20 anions, which in oxides usually puts it 0.2 to 0.7 eV under the highest, and with nitrogen can put it further. Its conduction edge passes over up to as many empty levels that are spread over fewer than ten atoms.", "run_times": ["r²SCAN and HSE06 on the channel's crystal (4 atoms): 11 s on 16 vCPUs (Intel Xeon).", "melt, quench and vibrations of the glass with PET-MAD, 6 runs (112 atoms): 2,209 to 2,926 s each on 4 vCPUs (AMD EPYC).", "r²SCAN relaxation of the glass in the DFT code, 6 runs (112 atoms): 128 to 378 s each on 16 vCPUs (AMD EPYC, Intel Xeon).", "levels of the glass in the DFT code, once with HSE06 and twice with dielectric-dependent PBE0, 6 runs (112 atoms): 214 to 426 s each on 16 vCPUs (AMD EPYC).", "melt and quench of the insulator on the channel with PET-MAD, 10 runs (289 atoms): 1,390 to 3,757 s each on 16 vCPUs (AMD EPYC).", "r²SCAN relaxation of the stack in the DFT code, 10 runs (379 atoms): 383 to 1,233 s each on 16 vCPUs (AMD EPYC, Intel Xeon)."]}